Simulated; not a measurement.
{"formula": "Co3W(PO4)6", "space_group": "P1", "property": "magnetic ground state among collinear orders", "method": {"name": "r²SCAN+U (U = 2.3 eV on Co and 3 eV on W)", "program": "dft", "known_error": "On oxides and halides with a U in our tests, it told rightly whether a magnet has a net moment or is an antiferromagnet in 158 of 184, missed measured ordered moments by 0.3 μB on average, and gave an order to 10 of 11 that really have none. Its competing phases and elements may have used any of our builds. Put on one zero, their energies agreed within 0.13 meV per atom in nine of ten, but about one magnetic run in fifty ended in another state."}, "notes": ["The moments are spins alone, and a site's is that within a sphere whose radius is about 0.4 of its atom's shortest bond.", "A label such as Co1 counts that element's sites, in the structure's order.", "The values with spin–orbit coupling rest on a further run, with no atom moved and the spins started along c. All the others leave it out.", "With a U, an order of the d orbitals can distort a crystal far more than it really does."], "caution": "Some of these results are doubtful; see the notes after them.", "structure": {"cell": {"a": 8.41, "b": 8.426, "c": 8.687, "alpha": 89.92, "beta": 61.41, "gamma": 60.18}, "sites": [["Co", "1a", 0, 0, 0], ["Co", "1a", 0.0081, 0.4937, 0.4906], ["Co", "1a", 0.4323, 0.783, 0.3496], ["W", "1a", 0.4399, 0.279, 0.8412], ["P", "1a", 0.2108, 0.6778, 0.1789], ["P", "1a", 0.223, 0.6071, 0.664], ["P", "1a", 0.4996, 0.1069, 0.178], ["P", "1a", 0.5046, 0.8837, 0.6681], ["P", "1a", 0.9293, 0.3933, 0.1785], ["P", "1a", 0.9432, 0.1723, 0.6701], ["O", "1a", 0.0452, 0.6508, 0.3347], ["O", "1a", 0.0485, 0.6237, 0.6421], ["O", "1a", 0.0852, 0.871, 0.155], ["O", "1a", 0.107, 0.7612, 0.8398], ["O", "1a", 0.11, 0.9868, 0.5137], ["O", "1a", 0.1568, 0.3279, 0.9992], ["O", "1a", 0.2931, 0.9477, 0.8465], ["O", "1a", 0.333, 0.294, 0.336], ["O", "1a", 0.336, 0.5152, 0.9971], ["O", "1a", 0.3467, 0.4089, 0.6948], ["O", "1a", 0.3838, 0.6599, 0.2068], ["O", "1a", 0.4036, 0.6107, 0.5021], ["O", "1a", 0.4543, 0.954, 0.1961], ["O", "1a", 0.4828, 0.8931, 0.5029], ["O", "1a", 0.5236, 0.1493, 0.9956], ["O", "1a", 0.5459, 0.0446, 0.6912], ["O", "1a", 0.6899, 0.6925, 0.6437], ["O", "1a", 0.7151, 0.2437, 0.6979], ["O", "1a", 0.7156, 0.0341, 0.1612], ["O", "1a", 0.7611, 0.5918, 0.1936], ["O", "1a", 0.8746, 0.2505, 0.1598], ["O", "1a", 0.9146, 0.1442, 0.8531], ["O", "1a", 0.9575, 0.376, 0.339], ["O", "1a", 0.9787, 0.3333, 0.6403]], "relaxed_in": "r²SCAN+U (U = 2.3 eV on Co and 3 eV on W)", "starting_structure": "a calculated one from the Materials Project"}, "values": {"magnetic_order": "ferrimagnetic", "kind_of_order_is_decided_in_this_method": false, "net_moment_μB_per_formula_unit": 7.0, "magnetisation_T": 0.18, "site_moments_μB": {"Co1": 3.12, "Co3": 3.11, "Co2": -2.96, "O4": 0.26, "O22": 0.19, "O7": 0.17, "O8": 0.13, "O23": 0.1, "O13": 0.19, "O20": 0.19, "O11": 0.18, "O3": 0.19, "O19": 0.34, "O21": 0.28, "O2": 0.09, "O24": -0.1, "O17": 0.03, "O14": 0.21, "O12": 0.22, "O5": 0.12}, "spin_polarisation_at_fermi_level_percent": -100, "whole_band_gap_of_the_insulating_spin_eV": 1.79, "with_spin_orbit": {"sizes_of_spin_moments_μB": {"Co": {"from": 2.96, "to": 3.12}, "O": {"from": 0.01, "to": 0.34}}, "net_spin_moment_μB_per_formula_unit": 6.99}, "without_it_on_the_same_k_points": {"sizes_of_spin_moments_μB": {"Co": {"from": 2.96, "to": 3.12}, "O": {"from": 0.01, "to": 0.34}}, "net_spin_moment_μB_per_formula_unit": 7.0}, "list_of_orders": [{"order": "the ground state's order (spins opposed in none of the Co1–Co3 pairs at 4.72 Å, all of the Co2–Co3 pairs at 4.97 Å, all at 4.98 Å and none of the Co1–Co3 pairs at 5.45 Å)", "energy_meV_per_magnetic_atom": -76}, {"order": "spins opposed in none of the Co1–Co3 pairs at 4.72 Å, half of the Co2–Co3 pairs at 4.97 Å, none at 4.98 Å and none of the Co1–Co3 pairs at 5.45 Å", "energy_meV_per_magnetic_atom": -34}, {"order": "spins opposed in all of the Co1–Co3 pairs at 4.72 Å, none of the Co2–Co3 pairs at 4.97 Å, none at 4.98 Å and all of the Co1–Co3 pairs at 5.45 Å", "energy_meV_per_magnetic_atom": -26}, {"order": "parallel spins", "energy_meV_per_magnetic_atom": 0}]}, "ground_state": {"method": "r²SCAN+U", "program": "dft", "energy_above_hull_meV_per_atom": 117}, "notes_on_the_results": {"notes": ["By their coarse meshes of k-points, the list's energies can be several meV off.", "The polarisation is averaged over about 0.1 eV, and is negative since it favours the minority spin.", "The crystal's relaxation began in space group R3 with 34 atoms in the primitive cell, and didn't keep that symmetry.", "Spins are parallel out to 4.72 Å, and opposed in all of the Co2–Co3 pairs at 4.97 Å and in all at 4.98 Å.", "This is the lowest state found from 41 collinear starts. The list's distances and energies, per Co, are from rougher runs with fewer k-points, on one structure close to the final one. With the two compared states relaxed and with the full k-points, this state lies 23 meV per Co below parallel spins. The list leaves out further states, from −13.5 up.", "The electrons with a U may settle in several states, and this is the lowest that a search found in this cell. The orbitals with a U have less symmetry than the starting structure, and the atoms were free to follow. A run that starts from free atoms' orbitals, with high parallel spins, ends instead in another metallic state. That lies 10 meV per atom above the lowest state that a search of the orbitals finds, with both on a starting guess that a learned potential had relaxed and DFT hadn't.", "It is a half-metal, with its gap in the majority spin.", "The crystal comes out as a metal with its U, which suits insulators: a U favours moments, and an order of charges or orbitals that would open a gap can be missed."]}}